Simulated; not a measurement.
{"formula": "Sc2Se2S", "space_group": "C2/m", "property": "Bader charges", "method": {"name": "r²SCAN, with Bader's analysis of the density", "program": "our DFT code", "known_error": "In our tests on over 100 crystals, our DFT code's and VASP's mean charges of an element differed by 0.01 e in the median, and by about 0.3 e at most, in perchlorates, where our DFT code's match a calculation with all the electrons."}, "notes": ["Sites are numbered by element in the order of the structure's list, and are given only where an element's atoms differ by 0.05 e or more.", "A Bader charge is not an oxidation state: in a salt it's usually smaller, and in an alloy it also counts how the atoms share the space.", "Our own script averages the atoms' charges, and gives any maximum of the density on a bond between two like atoms of a non-metal or metalloid to those atoms.", "The remaining notes are on the crystal's structure and ground state.", "The gap in r²SCAN is typically 20 to 30% too narrow, by our tests."], "values": {"mean_charges_e": {"Sc": 1.83, "Se": -1.23, "S": -1.18}, "charges_of_unlike_sites_e": {"Se1": -1.28, "Se2": -1.19}, "mean_basin_volumes_Å3": {"Sc": 10.6, "Se": 32.6, "S": 32.2}}, "structure": {"cell": {"a": 12.146, "b": 5.434, "c": 7.76, "beta": 112.04}, "sites": [["Sc", "4i", 0.0078, 0, 0.279], ["Sc", "4i", 0.3284, 0, 0.9026], ["Se", "4i", 0.1663, 0, 0.0789], ["Se", "4i", 0.4914, 0, 0.756], ["S", "4i", 0.154, 0, 0.602]], "relaxed_in": "r²SCAN", "starting_structure": "a calculated one from the Alexandria database"}, "ground_state": {"method": "r²SCAN", "program": "our DFT code", "energy_above_hull_meV_per_atom": 68, "magnetic_order": "none"}, "notes_on_the_results": {"notes": ["The remaining notes are on the crystal's structure and ground state.", "Another structure of this formula, one from Alexandria in space group Immm, lies 33 meV per atom below the crystal."]}, "run_times": {"this_property": ["Our DFT code, r²SCAN single point with Bader charges (10 atoms, 200 k-points): 26 s on 4 vCPUs (AMD EPYC)."]}}